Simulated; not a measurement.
{"formula": "SbOF3", "space_group": "Cmcm", "property": "relaxed structure and formation energy", "method": {"name": "r²SCAN+rVV10", "program": "dft", "known_error": "On layered crystals in our tests, it missed measured formation enthalpies by 0.08 eV per atom and volumes by 1.9% on average; but in 131 F-rich crystals, r²SCAN+rVV10, mostly without a U, made every volume smaller than the measured one, by 6% on average. Its competing phases and elements may have used any of our builds. Put on one zero, their energies agreed within 0.13 meV per atom in nine of ten, but about one magnetic run in fifty ended in another state."}, "notes": ["The values with spin–orbit coupling rest on a further run, with no atom moved. All the others leave it out.", "The hull is built from a list of measured and predicted phases of these elements, in the same method. Most of those were relaxed by a learned potential and then loosely by DFT, which in a few left the potential's cell as it was.", "A label such as F1 counts that element's sites, in the structure's order.", "The formation energy is relative to rhombohedral Sb, O₂ molecules and F₂ molecules.", "The gap of a halide in r²SCAN+rVV10 is typically 25 to 35% too narrow, by our tests."], "values": {"formation_energy_eV_per_atom": -2.156, "energy_above_hull_meV_per_atom": 23, "cohesive_energy_eV_per_atom": 3.82, "band_gap_eV": 2.46, "gap_is_direct": false, "least_direct_gap_eV": 2.5, "density_g_per_cm3": 5.08, "volume_Å3_per_atom": 12.73, "magnetic_order": "none", "formation_energy_with_spin_orbit_eV_per_atom": -2.148, "band_gap_with_spin_orbit_eV": 2.47, "least_direct_gap_with_spin_orbit_eV": 2.51, "dimensions_of_bonding": 2, "is_polar": false, "nearest_neighbours_Å": {"Sb–F": 1.86, "Sb–O": 1.87}, "neighbours": {"Sb": "4 F (2 at 1.86 and 2 at 2.06 Å) and 2 O at 1.87 Å", "O": "2 Sb at 1.87 Å (180° apart)", "F1": "2 Sb at 2.06 Å (180° apart)", "F2": "1 Sb at 1.86 Å"}, "shortest_distances_of_other_pairs_Å": {"Sb–Sb": 3.73}, "lowest_mixture_of_other_formulas": [{"formula": "SbF5", "space_group": "I4/m", "share_of_atoms": 0.6, "formation_energy_eV_per_atom": -2.438, "structure_is_by_analogy": true}, {"formula": "SbO2F", "space_group": "P2_1/c", "share_of_atoms": 0.4, "formation_energy_eV_per_atom": -1.791, "structure_is_from": "our own calculations"}], "energy_above_that_mixture_meV_per_atom": 23}, "structure": {"cell": {"a": 8.289, "b": 5.493, "c": 5.591}, "sites": [["Sb", "4c", 0, 0.2248, 0.25], ["O", "4a", 0, 0, 0], ["F", "4b", 0, 0.5, 0], ["F", "8g", 0.2208, 0.2857, 0.25]], "relaxed_in": "r²SCAN+rVV10", "before_relaxation": {"source": "a calculated one from the Alexandria database", "space_group": "Cmcm", "cell": {"a": 9.572, "b": 5.575, "c": 5.676}, "sites": [["Sb", "4c", 0, 0.2249, 0.25], ["O", "4a", 0, 0, 0], ["F", "4b", 0, 0.5, 0], ["F", "8g", 0.1936, 0.2849, 0.25]]}}, "notes_on_the_results": {"notes": ["DFT reaches this structure both by itself and after a learned potential has taken the relaxation's first steps. No distortion of lower symmetry was looked for, except any that an order of spins or orbitals brings, so the crystal may be unstable against one.", "Through its 2 O and 4 F, Sb shares corners with 4 Sb (Sb–O/F–Sb 180°).", "The strongest bonds, judged by their lengths, form layers, and the shortest contact between those is F–F at 2.79 Å.", "Another structure of this formula, one built by analogy with a form of IOF₃, in space group P2_12_12_1, whose strongest bonds, judged by their lengths, form a three-dimensional network, lies 17 meV per atom below the crystal. That structure has a formation energy of −2.173 eV per atom and 12.8 Å³ per atom, and is listed with 20 atoms in its primitive cell. On its own mesh of k-points, that structure's gap is 3.0 eV in r²SCAN+rVV10.", "No moments survive from a start with parallel spins.", "The band gap is indirect, from the zone-boundary point k = (1, 0, 0) to Γ. The least direct gap lies at Γ. Here k is in the reciprocal axes of the conventional cell."]}, "run_times": {"relaxation_and_ground_state": ["The learned potential PET-MAD, first guess at the structure, which DFT may not use (10 atoms): 17 s on 4 vCPUs (AMD EPYC).", "r²SCAN+rVV10 single point, 3 runs (10 atoms): from 6 s (48 k-points) to 12 s (60 k-points, spin-polarised) on 4 vCPUs (Intel Xeon), summing to 29 s.", "r²SCAN+rVV10 relaxation, 3 runs (10 atoms): from 14 s (36 k-points, 8 steps) to 17 s (48 k-points, 6 steps) on 4 vCPUs, summing to 48 s.", "r²SCAN+rVV10 relaxation (10 atoms, 300 k-points, 2 steps): 8 s on 16 vCPUs (Intel Xeon).", "r²SCAN+rVV10 single point with band energies, 2 runs (10 atoms, 72 k-points): 8 s (bands at 8 k-points) and 14 s (bands at 92 k-points) on 4 vCPUs (AMD EPYC).", "r²SCAN+rVV10+SOC single point with band energies (10 atoms, 48 k-points, bands at 9 k-points): 3 s on 16 vCPUs (AMD EPYC).", "Together these used 11 vCPU-minutes."]}}